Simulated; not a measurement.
{"formula": "Ca2HfTiN4", "space_group": "P2/m", "property": "orbital make-up of the electronic states", "method": {"name": "r²SCAN, with Löwdin's projections of the states", "program": "our DFT code", "known_error": "In our tests on 61 crystals, our DFT code and VASP agreed within 0.05 eV on a centre and 1 point on a share nine times in ten, but another choice of orbitals often changes a share by 10 to 60% of itself, and typically moves a centre by 0.1 eV, or by 0.3 for an early metal's d and 0.7 for a metal's p."}, "notes": ["Our DFT code projects the states on free atoms' orbitals, made orthogonal by Löwdin's method, and our own script averages over energy, so counts and shares are approximate.", "A shell's centre is the mean energy of the middle 80% of its filled states, over all its element's atoms, and its marks are the means around their 10% and 90% points. Its count includes its share of the bonds, so a formally empty shell has one too.", "What a shell has below the lowest energy that is counted, as in the 2s bands of N, O and F, is left out, so its count can be short.", "Energies are from the valence-band top, and states are counted down to −12 eV. A shell may have gaps between its marks, so its centre is a mean and needn't be a level. Weight in a distant band can pull a mark far out, and the centre too.", "The shares of the highest filled and the lowest empty state are means over any states that are degenerate with them. Those within 0.3 eV can differ, since a flatter band nearby can outweigh that state.", "The rest of the states lies in shells that aren't named, such as most elements' outer s, or in no orbital, as between the atoms. Most metals' empty p shells aren't projected on, so their neighbours' counts and shares take in part of that weight.", "The empty d shell of Ca is projected on for the shares, and not for the counts.", "The d shell of Ca is wide enough to take in part of the neighbours' states, so its weight in the filled states can be too high.", "These states are calculated without spin–orbit coupling, which would split Hf 5d."], "caution": "The crystal's structure or ground state is in some doubt; see the notes after the results.", "structure": {"cell": {"a": 5.544, "b": 3.209, "c": 5.821, "beta": 108.5}, "sites": [["Ca", "1a", 0, 0, 0], ["Ca", "1e", 0.5, 0.5, 0], ["Hf", "1f", 0, 0.5, 0.5], ["Ti", "1g", 0.5, 0, 0.5], ["N", "2m", 0.244, 0, 0.7109], ["N", "2n", 0.2705, 0.5, 0.2919]], "relaxed_in": "r²SCAN", "starting_structure": "a calculated one from the Alexandria database"}, "values": {"filled_shells": {"Hf 5d": {"electrons_per_atom": 2.0, "centre_eV": -3.2, "lower_mark_eV": -4.5, "upper_mark_eV": -1.9}, "Ti 3d": {"electrons_per_atom": 2.2, "centre_eV": -2.91, "lower_mark_eV": -4.2, "upper_mark_eV": -1.7}, "N 2p": {"electrons_per_atom": 4.4, "centre_eV": -2.51, "lower_mark_eV": -4.1, "upper_mark_eV": -1.0}}, "shares_within_0.3_eV_of_the_valence_band_top_percent": {"N 2p": 92, "Ti 3d": 2, "Ca 3d": 2, "Hf 5d": 1, "the rest": 3}, "shares_within_0.3_eV_of_the_conduction_band_bottom_percent": {"Ti 3d": 41, "Ca 3d": 32, "Hf 5d": 16, "N 2p": 10, "the rest": 2}, "shares_of_the_highest_filled_state_percent": {"N 2p": 98, "the rest": 2}, "shares_of_the_lowest_empty_state_percent": {"Ti 3d": 44, "Ca 3d": 35, "Hf 5d": 15, "N 2p": 4, "the rest": 2}}, "ground_state": {"method": "r²SCAN", "program": "our DFT code", "energy_above_hull_meV_per_atom": 37, "magnetic_order": "none"}, "notes_on_the_results": {"notes": ["The remaining notes are on the crystal's structure and ground state.", "In r²SCAN, a gap as narrow as this crystal's is often half the real one, or less."]}, "run_times": {"this_property": ["Our DFT code, r²SCAN single point with density of states, 2 runs (8 atoms, 324 k-points, 1,870-point k-mesh for the density of states): 18 to 20 s each on 16 vCPUs (AMD EPYC).", "Of these, the runs added for the analysis of the shells (methods run: r²SCAN) used 4.8 vCPU-minutes.", "Of these, the runs added for the analysis of the band edges (methods run: r²SCAN) used 5.3 vCPU-minutes.", "A calculation may also rest on runs that weren't added for it."]}}